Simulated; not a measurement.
{"fragment": "SiClCH2CHCH2", "formula": "SiC3H5Cl", "face": "CoSi₂(110)", "about": "Part of a network of reactions for the thermal atomic layer deposition of CoSi2 on itself. The slab was cut from the crystal at rev-vdW-DF2's lattice (a = 5.349 Å), and is 7.6 Å thick, with its lowest 60% of atoms held and Co and Si outermost. In rev-vdW-DF2 its surface energy is 16% above that of the lowest face that was tried, (111), at chemical potentials midway between those of the film's equilibria with its two neighbouring solids. In rev-vdW-DF2's tests of this slab with Cl, CO and an adatom, a finer k-mesh than the energies' moved an energy of adsorption by up to 0.03 eV (1.8%), a wider cell (where the site was the same) by 0.02 eV (1.3%), and more held layers by 0.03 eV (1.8%), where the percentages are of those energies' mean size.", "method": "Plane-wave PAW DFT. rev-vdW-DF2 made the structures and vibrations, from starts that learned potentials proposed, and r²SCAN+rVV10, optB88-vdW and RPBE are single points on those structures. optB88-vdW is close kin to rev-vdW-DF2, so their agreement shows little, and RPBE has no dispersion, so it binds large fragments too weakly. A star marks what is adsorbed. Each fragment is alone in its cell on a clean face, where a film that grows is crowded and rough. Energies are electronic, with no zero-point energy unless they say so. The slab is Co30Si60, with its lowest 54 atoms held, in a cell of 1.21 nm² by 25 Å, with a dipole correction. Its k-mesh is 2×2 shifted for structures and 3×3 shifted for energies, which are extrapolated from a Gaussian smearing of 0.2 eV. Each energy had a search for lower electronic states. rev-vdW-DF2's also tested for a magnet, and the other methods have spin only where it found one. Free molecules and solids were relaxed in rev-vdW-DF2 too, in cells and meshes of their own, and each method has one cutoff for them and the slab. Atoms count as bonded within 1.22 times the sum of their covalent radii plus 0.1 Å, and hollows of different stacking aren't told apart. Wavenumbers are with the slab held still, so by the reduced mass the stretch of a bond to one of its atoms is too low, by up to about half where that atom is much the lighter.", "search": "The learned potential PET-MAD relaxed 112 starts, which were made by docking it at random sites. It then tried 96 changes to the lowest. Another learned potential relaxed 144 more starts. DFT relaxed 5 of the proposed structures.", "known_errors": ["Against 9 binding energies of H, O and small molecules on Ru, Rh and Ir, derived from measurements, the mean absolute error was 0.33 eV (29% of the mean size) in rev-vdW-DF2, 0.49 (43%) in r²SCAN+rVV10, 0.33 (29%) in optB88-vdW and 0.29 (25%) in RPBE. In rev-vdW-DF2, all of them were too strong. RPBE's error is mostly that of NH₃ and two alkanes, which it binds too weakly or not at all. In rev-vdW-DF2, 7 differences between them of over 0.2 eV (0.61 on average) were 25% off, and 100% had the right sign. So rev-vdW-DF2 missed our pass mark (0.2 eV and 25%, with differences under 50% off and 85% right in sign). Trends between faces are barely tested. No measured case had a halogen, a precursor or a large ligand, or was on Mo or a compound.", "A random 75 early fragments were searched again, about three times as hard and from another seed. In rev-vdW-DF2 that found a state over 0.1 eV lower (3% of a mean formation energy) in 6 of them, by at most 0.8 eV. The larger ones among them had had about 50 to 65 starts on PET-MAD, where later ones have 112."], "first_starts_that_became_something_else_on_PET-MAD": {"cyclo[CH(CH2)CH2SiCl]*": 7, "SiCH2CHCH2* + Cl*": 5, "SiClCH2CHCH* + H*": 1, "[Cl][Si]12[CH2][CH]1[CH2]2*": 1}, "formation_energy_eV": {"reaction": "3 CH4(g) + SiH4(g) + HCl(g) → SiClCH2CHCH2* + 6 H2(g)", "rev-vdW-DF2": 0.35, "r²SCAN+rVV10": 0.49, "optB88-vdW": 0.3, "RPBE": 1.91, "range": "1.61 eV, 211% of their mean size (0.19 eV without RPBE)", "signs": "agree"}, "in_rev-vdW-DF2": {"bonded": "C to 1 Si (×2); Si to 1 Co and 1 Si", "bonds_to_the_slab_Å": {"C1–Si(s)": [1.94], "C4–Si(s)": [1.93], "Si9–Co(s)": [2.22], "Si9–Si(s)": [2.38]}, "own_bonds_Å": {"C1–C4": 1.53, "C4–C6": 1.53, "C6–Si9": 1.92, "Si9–Cl10": 2.09}, "bader_charge_e": -0.99, "bader_charges_e": {"C1": -0.61, "C4": -0.59, "C6": -0.64, "Si9": 1.53, "Cl10": -0.75}, "work_function_eV": {"clean": 5.09, "with_it": 4.89}, "d_band_centre_of_the_bonded_atoms_when_clean_eV": -1.17, "largest_move_of_a_slab_atom_Å": 0.83, "poses_and_their_eV_above_it_on_the_structures_mesh": [["C to 1 Si (×2); Si to 1 Co and 1 Si", 0.0], ["C to 1 Si (×2); Si to 1 Co and 2 Si", 0.11], ["C to 1 Si (×2); Si to 2 Si", 0.14], ["C to 1 Si (×2); Si to 1 Co and 1 Si", 0.17], ["C to 1 Co (×2); Si to 1 Co and 1 Si", 0.31]], "structure_Å": "C1 0.00 0.00 1.77; H2 0.47 0.59 2.58; H3 0.17 -1.07 1.98; C4 -1.48 0.33 1.56; H5 -1.54 1.41 1.35; C6 -2.53 0.02 2.63; H7 -2.46 0.70 3.49; H8 -2.44 -1.01 3.02; Si9 -4.24 0.21 1.79; Cl10 -5.69 0.18 3.30; Si(s) 0.86 0.39 0.07; Si(s) -1.97 -0.46 -0.13; Co(s) -4.21 1.31 -0.14; Si(s) -4.33 -1.43 0.06"}, "notes_on_the_results": {"doubts": ["It moves an atom of the slab by 0.83 Å, so it doesn't simply lie on the face as that was cut."]}, "run_times": ["a search for a fragment's poses with the learned potential PET-MAD (100 atoms): 593 s on 16 vCPUs (AMD EPYC).", "relaxations with a learned potential, and not DFT (100 atoms): 29 s on one shared H100.", "rev-vdW-DF2 relaxation of a slab, 6 runs (90 to 100 atoms): 25 to 604 s each on 16 vCPUs (AMD EPYC, Intel Xeon).", "rev-vdW-DF2 single point on a slab, with a search for lower electronic states, 3 runs (90 to 100 atoms): 59 to 470 s each on 16 vCPUs (AMD EPYC, Intel Xeon).", "r²SCAN+rVV10 single point on a slab, with a search for lower electronic states, 2 runs (90 to 100 atoms): 132 s each on 16 vCPUs (AMD EPYC).", "optB88-vdW single point on a slab, with a search for lower electronic states, 2 runs (90 to 100 atoms): 58 to 154 s each on 16 vCPUs (AMD EPYC, Intel Xeon).", "RPBE single point on a slab, with a search for lower electronic states, 2 runs (90 to 100 atoms): 38 to 78 s each on 16 vCPUs (AMD EPYC, Intel Xeon).", "rev-vdW-DF2 force constants of an adsorbate by finite differences in the DFT code, 2 runs (100 atoms): 825 to 880 s each on 16 vCPUs (Intel Xeon)."]}